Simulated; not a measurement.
{"formula": "Na2BaSiO4", "space_group": "I-42m", "property": "effective masses", "method": {"name": "r²SCAN without spin–orbit coupling or phonons, as the bare bands' conductivity masses, averaged over each edge's carriers at 300 K", "program": "The DFT code and BoltzTraP2 26.3.1", "known_error": "We have no test on bands as narrow as its holes', whose masses depend strongly on the functional, and whose real carriers often hop as small polarons, while in our tests the electrons' masses of 12 semiconductors were 8% off HSE06's."}, "notes": ["A carrier's mass is the harmonic mean over directions.", "The distance to the next band is the least at one k-point, among the states within 0.1 eV of the edge.", "Coordinates of k are in the reciprocal axes of the conventional cell.", "The remaining notes are on the crystal's structure and ground state.", "The gap in r²SCAN is typically 20 to 30% too narrow, by our tests."], "structure": {"cell": {"a": 5.681, "c": 6.968}, "sites": [["Na", "4d", 0, 0.5, 0.25], ["Ba", "2a", 0, 0, 0], ["Si", "2b", 0, 0, 0.5], ["O", "8i", 0.169, 0.169, 0.366]], "relaxed_in": "r²SCAN", "starting_structure": "a calculated one from the Alexandria database"}, "values": {"electron_mass_mₑ": 0.45, "electron_masses_by_direction_mₑ": {"in the ab plane": 0.43, "along c": 0.49}, "electron_density_of_states_mass_mₑ": 0.44, "effective_density_of_conduction_states_at_300_K_per_cm3": 7.4e+18, "conduction_bottom_at": "Γ", "distance_to_the_next_conduction_band_eV": 0.8, "hole_mass_mₑ": 4.7, "hole_masses_by_direction_mₑ": {"in the ab plane": 5.4, "along c": 3.8}, "hole_density_of_states_mass_mₑ": 5.2, "effective_density_of_valence_states_at_300_K_per_cm3": 2.9e+20, "valence_top_at": "zone-boundary point k = (0, 0, 1)", "distance_to_the_next_valence_band_eV": 0.13}, "ground_state": {"method": "r²SCAN", "program": "dft", "energy_above_hull_meV_per_atom": 32, "magnetic_order": "none"}, "run_times": {"this_property": ["r²SCAN single point with band energies, 4 runs (8 atoms, 72 k-points): from 3 s (bands at 1 k-point) to 17 s (bands at 126 k-points) on 4 vCPUs, summing to 31 s.", "r²SCAN single point with band energies, 3 runs (8 atoms, 72 k-points): from 9 s to 15 s (both of those: bands at 320 k-points) on 16 vCPUs (Intel Xeon), summing to 36 s.", "BoltzTraP2, band interpolation and Boltzmann transport (8 atoms, 4 bands, 444 irreducible k-points): 31 s on 4 vCPUs (AMD EPYC).", "Together these used 14 vCPU-minutes."]}}